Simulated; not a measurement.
{"formula": "MgIn3Sn2", "space_group": "Cmmm", "property": "electric field gradients and quadrupole couplings", "method": {"name": "r²SCAN", "program": "dft", "known_error": "In our tests on 74 crystals, 83 quadrupole couplings of various elements lay typically 10% from the measured ones, and within 25% four times in five, though small ones can be far off."}, "notes": ["The gradients are for atoms at rest. Vzz is the tensor's principal value of largest size. A coupling is the size of eQVzz/h, for the isotope's tabulated quadrupole moment Q (Stone, IAEA, INDC(NDS)-0833, 2021). A site's number counts its element's sites in the structure's order.", "Spin–orbit coupling is left out, which can move the gradients at and beside In and Sn. In our tests it moved some heavy elements' by next to nothing, and Bi's in Bi₂Se₃ by over half.", "The remaining notes are on the crystal's structure and ground state.", "r²SCAN puts grey tin, the reference for Sn, about 0.1 eV per atom too far below white tin, the metal (against the real difference in Mehl et al., arXiv:2010.07168). So a metal's formation energy can be about 0.1 eV too high for each Sn atom, as our fit to measured intermetallics also finds, with a wide scatter. That changes its energy above the hull only where elemental Sn is a competing phase."], "caution": "Some of these results are doubtful; see the notes after them.", "values": {"sites": {"Mg": {"Vzz_1e21_V_per_m2": 0.23, "asymmetry": 0.78, "isotope": "25Mg", "quadrupole_coupling_size_MHz": 1.12, "highest_NQR_line_MHz": 0.307}, "In1": {"Vzz_1e21_V_per_m2": 5.61, "asymmetry": 0.2, "Vzz_axis": "along b", "isotope": "115In", "quadrupole_coupling_size_MHz": 105, "highest_NQR_line_MHz": 17.4}, "In2": {"Vzz_1e21_V_per_m2": 3.82, "asymmetry": 0.57, "Vzz_axis": "along b", "isotope": "115In", "quadrupole_coupling_size_MHz": 71.4, "highest_NQR_line_MHz": 11.6}, "Sn": {"Vzz_1e21_V_per_m2": -4.34, "asymmetry": 0.3}}}, "structure": {"cell": {"a": 4.543, "b": 14.855, "c": 4.537}, "sites": [["Mg", "2a", 0, 0, 0], ["In", "2c", 0.5, 0, 0.5], ["In", "4i", 0, 0.3388, 0], ["Sn", "4j", 0, 0.1588, 0.5]], "relaxed_in": "r²SCAN", "starting_structure": "a calculated one from the Alexandria database"}, "ground_state": {"method": "r²SCAN", "program": "dft", "energy_above_hull_meV_per_atom": 97, "magnetic_order": "none"}, "notes_on_the_results": {"notes": ["By Löwdin's projections, In1's p orbital along the axis of Vzz holds 0.60 electrons, and the two across it 0.79 each on average; In2's p orbital along the axis of Vzz holds 0.62 electrons, and the two across it 0.62 each on average. These counts move charge from anions to cations, so they compare only between sites with like neighbours, and to about 0.03 electron. In our tests an imbalance of under 0.2 electron followed the gradient poorly.", "At Mg and Sn, a coarser mesh of k-points may change the gradient by up to a quarter, or by 0.04 × 10²¹ V/m² where it is small.", "The remaining notes are on the crystal's structure and ground state.", "The crystal's relaxation moved far from the starting structure."]}, "run_times": {"this_property": ["r²SCAN single point with electric field gradients (6 atoms, 2,496 k-points): 13 s on 16 vCPUs (AMD EPYC).", "r²SCAN single point with electric field gradients (6 atoms, 1,200 k-points): 25 s on 4 vCPUs (AMD EPYC).", "r²SCAN single point (6 atoms, 576 k-points): 24 s on 4 vCPUs (AMD EPYC).", "Together these used 6.7 vCPU-minutes."]}}